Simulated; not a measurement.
{"formula": "Hf4Ga2CN", "space_group": "P-3m1", "property": "optical response and colour of a metal", "method": {"name": "r²SCAN", "program": "dft", "known_error": "In our tests on 21 metals, its reflectance near 633 nm missed the measured one by 4 percentage points in the median, but by 19 to 28 in copper, TiN and AuAl₂, and in an earlier test by 38 in VN."}, "notes": ["The spectrum is that of independent particles, without local fields or spin–orbit coupling. The free electrons' damping isn't calculated, but taken as 0.1 eV. The transitions between bands are smeared by 0.1 eV, and their lifetimes, which would smooth peaks and dips, are left out.", "A reflectance is a flat surface's at normal incidence, and the colour is that of its mirror reflection in daylight. They and ε are means over polarisations. The film is free-standing and has that mean ε, and the sunlight is AM1.5G. The sphere is far smaller than the wavelength, and a value for a range is a mean over photon energy. The dip is the lowest clear local minimum from 390 to 750 nm, and its place is only rough.", "The lowest plasmon is taken as the first energy at which ε₁ rises through zero with an ε₂ under 2, or under 5 if that zero is sharp. The strongest peak of energy loss can lie far higher. Over 8 eV ε₁ often grazes zero, so the plasmon can be many eV wide, and another zero could have counted. Its energy hasn't been tested against measurement."], "structure": {"cell": {"a": 3.251, "c": 13.799}, "sites": [["Hf", "2d", "1/3", "2/3", 0.0908], ["Hf", "2d", "1/3", "2/3", 0.4105], ["Ga", "2d", "1/3", "2/3", 0.7482], ["C", "1a", 0, 0, 0], ["N", "1b", 0, 0, 0.5]], "relaxed_in": "r²SCAN", "starting_structure": "a calculated one from the Open Quantum Materials Database"}, "values": {"unscreened_plasma_energy_of_free_electrons_eV": 3.97, "least_unscreened_plasma_energy_over_polarisations_eV": 3.33, "polarisation_of_plasmon_and_onset": "across c", "lowest_plasmon_eV": 16.31, "interband_onset_eV": null, "reflectance_percent": {"450 nm": 52, "550 nm": 52, "633 nm": 51, "650 nm": 52}, "permittivity_at_633_nm": {"ε1": 3.8, "ε2": 20}, "dip_in_reflectance": {"wavelength_nm": 480, "reflectance_percent": 49}, "interband_ε2": {"0.5 eV": 29, "0.75 eV": 24, "1 eV": 27, "1.25 eV": 23, "1.5 eV": 21, "2 eV": 19, "3 eV": 15, "5 eV": 7.6}, "colour_CIELAB": {"L*": 77, "a*": 0, "b*": 0, "C*": 0}, "sunlight_absorbed_by_an_opaque_piece_percent": 46, "daylight_through_a_10_nm_film_percent": 23, "width_of_hyperbolic_range_eV": 0.0, "absorption_of_a_small_sphere_in_water_um2_per_um3": {"400 to 700 nm": 14, "700 to 1350 nm": 5.4}, "mean_interband_ε2_from_800_to_2500_nm": 24}, "ground_state": {"method": "r²SCAN", "program": "dft", "energy_above_hull_meV_per_atom": 56, "magnetic_order": "none"}, "notes_on_the_results": {"notes": ["The free electrons' plasma energy is 3.97 eV (4.3 across c and 3.3 along c). The plasmon is given for light polarised across c, where the crystal conducts best. That polarisation's ε₁ first rises through zero at 0.81 eV, but with an ε₂ of 28 that is too damped to count as a plasmon. The lowest zero that is sharp, or has little loss, is the plasmon at 16.31 eV.", "For light polarised across c, the ε₂ of the transitions between bands is already over 1 at 0.3 eV, the lowest energy that is looked at, so no onset is given. A clear window, in which it stays under 1 just above the plasmon, is looked for only where the plasmon lies under 5 eV.", "At 633 nm, depending on the polarisation, it reflects 52% across c and 49% along c, a contrast of 3 points.", "The absorption of a small sphere of it in water has no strong, clear peak between 0.5 and 5 eV, but rises to 57 μm² per μm³ by 5 eV. The sphere's plasmon needs ε₁ near −3.5 and a small ε₂.", "From 3.86 eV to 4.75 eV, ε₁ is negative for one polarisation and positive for another, and that is the widest of several such stretches. But to count as hyperbolic it has to be larger in size than ε₂ in both, and no such range is 0.05 eV wide. Within that stretch it comes nearest at 4.16 eV, where ε is −0.94 + 9.1i across c and 1.1 + 9.2i along c."]}, "run_times": {"this_property": ["r²SCAN single point with independent-particle optics (8 atoms, 676 k-points, 130 bands, k·p interpolation between the k-points): 72 s on 4 vCPUs (AMD EPYC)."]}}